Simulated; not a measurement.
{"title": "Further dissociation, on bare anatase TiO₂(101): first ZnEt₂ dissociates at its bond to Et; and in this step the fragment gives Et to the face", "sort": "further dissociation", "process": "Steps of this sort occur in chemical vapour and atomic layer deposition. These molecules and this surface are one of many combinations that were calculated for comparison, and need not be a working process.", "equation": "ZnEt* → Zn* + Et*", "notation": "A star marks what is bound to the surface. Et is ethyl.", "surface": "bare anatase TiO₂(101), carrying the product of ZnEt₂ → ZnEt* + Et*. Its Zn atom is bonded to two O of the face's own", "molecules": ["ZnEt₂, diethylzinc (DEZ)"], "series": [{"series": "on several surfaces: first ZnEt₂ dissociates at its bond to Et; and in this step the fragment gives Et to the face", "what_changes": "the surface", "here": "bare anatase TiO₂(101)"}, {"series": "on bare anatase TiO₂(101): ZnEt₂ loses one Et after another, the first as it arrives from the gas", "what_changes": "the number of ligands already lost", "here": 1}], "method": {"slab": "The slab was cut from the bulk crystal, with 4 corrugated layers, of which the lowest is held. Its back is bare and relaxed. The cell has r²SCAN+rVV10's own lattice constants. For this record DFT relaxed all but the 36 held atoms of the slab's 159 (Ti₄₈ZnC₄H₁₀O₉₆), in a periodic cell of 11.33 by 10.25 Å at 90° (1.16 nm²) that is 30 Å high.", "dft": "Plane-wave PAW DFT in our DFT code, with a cutoff of 540 eV (around which the plane waves fade out), the Γ point alone, Gaussian smearing of 0.01 eV and a dipole correction. Structures were converged on r²SCAN+rVV10's own forces, to 0.03 eV/Å unless a doubt says otherwise, by our optimiser, in which a learned potential only chooses the next point. Each energy is then a single point with a search for lower electronic states, magnetic ones included. The values in HSE06-D3(BJ), rev-vdW-DF2, RPBE and ωB97M-V are such single points on r²SCAN+rVV10's structures, and not those methods' own minima or saddles. RPBE has no dispersion term, so can put a state that dispersion binds, as it does a large adsorbed molecule, far too high.", "search": "Paths were searched with the potential PET-MAD (PET-MAD-S 1.6, learned from r²SCAN without spin), with D3(BJ) added. From 6 choices of reacting atoms it relaxed 327 poses with the bonds half made, tried to climb from 50 of them to saddles, and drove the bonds from 30 other starts, and found 40 paths, repeats included. The choices were of these sorts: towards a Ti atom bonded to five O, with the Zn brought to an O atom bonded to three Ti; towards a Ti atom bonded to five O, with the Zn brought to an O atom bonded to two Ti. A second learned potential made 192 further searches for saddles. 3 of the lowest paths were then tried in DFT. The record gives one that runs downhill from the gas if there is one, and otherwise the lowest, preferring those without side reactions. Each saddle has a negative curvature in DFT, and was followed down on both sides. A lower path, or another reaction altogether, may exist.", "zero_point_terms": "They are harmonic, from the vibrations of 19 atoms at and around the reacting bonds, with all the others held. Each is for r²SCAN+rVV10's own states, and needn't suit a method whose value is between others.", "warnings": "The optimiser's points go through the program's interface for dynamics, which can warn of a trajectory's energy whenever the search jumps to an unrelated structure. A real change of electronic state at a given structure shows against its single point, and is then listed as a doubt."}, "known_errors": ["This sort of step hasn't been checked against measurements. Where 17 of our saddles' energies from the gas were set against experiments, mostly for small molecules on silicon and metals, r²SCAN+rVV10 was off by 0.38 eV on average (70% of their mean size), and too low in 16. On the same structures the error was 0.30 eV (55%) in rev-vdW-DF2, 0.28 eV (51%) in RPBE.", "In 97 random steps of this kind, searched with one potential, a second search with twice the tries found a path more than 0.1 eV lower, or one with no barrier, in 16, where barriers averaged 0.9 eV. Three slower ones hadn't ended, and neither search can find a mechanism that wasn't among its routes.", "On our structures, mostly of non-metals, VASP's single points repeated 133 of r²SCAN+rVV10's barriers to 0.008 eV on average (1% of their mean size), and 159 reaction energies to 0.012 eV (1%). A finer k-mesh moved such values by under 0.01 eV on average (under 1%), and by 0.17 eV at most.", "Energies are electronic ones, extrapolated to no smearing, with no zero-point, thermal or entropy terms and no spin–orbit coupling. They hold for this slab and coverage, and the slab's size wasn't varied for this case."], "reacting_bonds": {"site_and_mechanism": "towards a Ti atom bonded to five O, with the Zn brought to an O atom bonded to three Ti", "bonds_to_form": ["C154–Ti134"], "bonds_to_break": ["Zn145–C154"], "pairs_that_the_search_drew_together": ["Zn145–O122"]}, "outcome": "One saddle was found on the path.", "values": [{"quantity": "barrier", "definition": "The energy of the saddle less that of the surface before the step. The path itself starts 0.10 eV above the latter, and no barrier between those two was calculated.", "eV": {"r²SCAN+rVV10": 1.38, "HSE06-D3(BJ)": 1.27, "rev-vdW-DF2": 1.49, "RPBE": 1.8, "ωB97M-V": 1.29}, "agreement": "The slab's 4 methods with dispersion span 0.22 eV, or 16% of r²SCAN+rVV10's value.", "zero_point_term_to_add_eV": {"r²SCAN+rVV10": -0.02}}, {"quantity": "reverse barrier", "definition": "The energy of the saddle less that of the path's end.", "eV": {"r²SCAN+rVV10": 0.01, "HSE06-D3(BJ)": 0.02, "rev-vdW-DF2": 0.02, "RPBE": 0.04, "ωB97M-V": 0.03}, "agreement": "The slab's 4 methods with dispersion span 0.02 eV.", "zero_point_term_to_add_eV": {"r²SCAN+rVV10": 0.0}}, {"quantity": "reaction energy", "definition": "The energy of the path's end less that of the surface before the step. It's negative where the step releases energy. The product is the minimum in which this path ends, and may not be the lowest.", "eV": {"r²SCAN+rVV10": 1.37, "HSE06-D3(BJ)": 1.25, "rev-vdW-DF2": 1.47, "RPBE": 1.76, "ωB97M-V": 1.25}, "agreement": "The slab's 4 methods with dispersion agree on the sign, and span 0.22 eV, or 16% of r²SCAN+rVV10's value. RPBE, without dispersion, has the same sign as r²SCAN+rVV10.", "zero_point_term_to_add_eV": {"r²SCAN+rVV10": -0.02}}, {"quantity": "reaction energy to the lowest product found", "definition": "The same equation's energy, to the lowest product of a separate search over sites and conformers, which a learned potential proposed and DFT relaxed. No path to that product was calculated. This case's series take this value. Its route or site, before it relaxed: towards a Ti atom bonded to five O, with the Zn brought to an O atom bonded to three Ti. In it O122 is bonded to Ti116, Ti115, Ti135 and Zn145; Ti137 is bonded to O143, O132, O131, C154, O124 and O113; Zn145 is bonded to O139, O140 and O122; C154 is bonded to H159, H158, C153 and Ti137.", "eV": {"r²SCAN+rVV10": 1.24, "HSE06-D3(BJ)": 1.2, "rev-vdW-DF2": 1.37, "RPBE": 1.56, "ωB97M-V": 1.17}, "agreement": "The slab's 4 methods with dispersion agree on the sign, and span 0.20 eV, or 16% of r²SCAN+rVV10's value. RPBE, without dispersion, has the same sign as r²SCAN+rVV10."}], "rate_constants": {"about": "log₁₀ of rates in s⁻¹ over one saddle at one site, by harmonic transition-state theory. Each takes its method's energies, and r²SCAN+rVV10's quantum vibrations of the atoms that the zero-point terms cover, with those under 50 cm⁻¹ raised to that. The spread is that of the methods with dispersion. It isn't the whole error, since tunnelling, other paths, anharmonic motion and the other atoms' entropy are left out. None is given where a barrier is too low for the theory, or from a molecule that the method binds by under 3kT. They haven't been checked against measurements, and aren't rates of growth or etching.", "tables": [{"of": "From the surface before the step over the saddle.", "rates": [{"celsius": 100, "log10_per_second": {"r²SCAN+rVV10": -6.2, "HSE06-D3(BJ)": -4.7, "rev-vdW-DF2": -7.7, "RPBE": -11.9, "ωB97M-V": -4.9}, "spread_in_decades": 3.0}, {"celsius": 200, "log10_per_second": {"r²SCAN+rVV10": -2.3, "HSE06-D3(BJ)": -1.1, "rev-vdW-DF2": -3.5, "RPBE": -6.8, "ωB97M-V": -1.3}, "spread_in_decades": 2.4}, {"celsius": 300, "log10_per_second": {"r²SCAN+rVV10": 0.2, "HSE06-D3(BJ)": 1.2, "rev-vdW-DF2": -0.7, "RPBE": -3.5, "ωB97M-V": 1.0}, "spread_in_decades": 1.9}, {"celsius": 400, "log10_per_second": {"r²SCAN+rVV10": 2.0, "HSE06-D3(BJ)": 2.8, "rev-vdW-DF2": 1.2, "RPBE": -1.2, "ωB97M-V": 2.7}, "spread_in_decades": 1.6}]}, {"of": "Backwards from the path's end over the saddle.", "rates": [{"celsius": 100, "log10_per_second": {"r²SCAN+rVV10": null, "HSE06-D3(BJ)": null, "rev-vdW-DF2": null, "RPBE": 11.5, "ωB97M-V": 11.7}}, {"celsius": 200, "log10_per_second": {"r²SCAN+rVV10": null, "HSE06-D3(BJ)": null, "rev-vdW-DF2": null, "RPBE": 11.6, "ωB97M-V": 11.7}}, {"celsius": 300, "log10_per_second": {"r²SCAN+rVV10": null, "HSE06-D3(BJ)": null, "rev-vdW-DF2": null, "RPBE": 11.7, "ωB97M-V": 11.8}}, {"celsius": 400, "log10_per_second": {"r²SCAN+rVV10": null, "HSE06-D3(BJ)": null, "rev-vdW-DF2": null, "RPBE": 11.8, "ωB97M-V": 11.8}}]}]}, "notes": ["Where two minima follow each other on the path, the saddle between them wasn't located. They can differ in conformation or in bonding."], "states": {"about": "All of these are r²SCAN+rVV10's, unless a key names another method. An atom's number is its place in the cell, and a bonded neighbour is any atom within about 1.3 times the sum of the covalent radii, which at a saddle can be a mere contact. Energies count from the surface before the step, with any arriving gas far away. An imaginary wavenumber is from DFT's curvature along a direction that the optimiser's model gave, so its size is a lower limit. A slab's gap and edges are those of the whole thin slab at its k-points, surface states and underside included, so they aren't the material's own. The dipole is the whole cell's, and is positive where its positive end is on top.", "in_order": [{"state": "the surface before the step", "is": "a minimum", "energy_eV": 0.0, "lengths_Å": {"C154–Ti134": 5.15, "Zn145–C154": 1.96, "Zn145–O122": 2.46}, "bonded_neighbours_Å": {"O122": "Ti116 1.91, Ti115 1.98, Ti135 2.04", "Ti134": "O110 1.77, O140 1.87, O128 1.94, O130 1.95, O125 2.01", "Zn145": "O139 1.94, O140 2.07, C154 1.96", "C154": "H158 1.09, H159 1.10, C153 1.53, Zn145 1.96"}, "bader_charges_e": {"O122": -1.23, "Ti134": 2.3, "Zn145": 1.07, "C154": -0.3}, "gap_eV": {"r²SCAN+rVV10": 1.3, "HSE06-D3(BJ)": 2.3}, "band_edges_from_the_vacuum_eV": {"r²SCAN+rVV10": {"highest_filled": -5.95, "lowest_empty": -4.65}, "HSE06-D3(BJ)": {"highest_filled": -6.58, "lowest_empty": -4.28}}, "dipole_e_Å": 0.2}, {"state": "the path's start", "is": "a minimum", "energy_eV": 0.1, "lengths_Å": {"C154–Ti134": 5.11, "Zn145–C154": 1.94, "Zn145–O122": 2.77}}, {"state": "intermediate 1", "is": "a minimum", "energy_eV": 0.07, "lengths_Å": {"C154–Ti134": 5.13, "Zn145–C154": 1.95, "Zn145–O122": 2.51}}, {"state": "the saddle", "is": "a saddle", "energy_eV": 1.38, "lengths_Å": {"C154–Ti134": 2.14, "Zn145–C154": 2.95, "Zn145–O122": 2.54}, "angles_deg": {"Zn145–C154–Ti134": 65}, "imaginary_wavenumber_per_cm": 48, "bonded_neighbours_Å": {"O122": "Ti115 1.96, Ti116 1.96, Ti135 2.03", "Ti134": "O130 1.89, O125 1.93, O128 2.01, O110 2.02, O140 2.08, C154 2.14", "Zn145": "O139 1.83, O140 1.83, O128 2.27", "C154": "H158 1.10, H159 1.10, C153 1.52, Ti134 2.14"}, "bader_charges_e": {"O122": -1.25, "Ti134": 2.23, "Zn145": 1.29, "C154": -0.32}, "gap_eV": {"r²SCAN+rVV10": 1.39, "HSE06-D3(BJ)": 2.42}, "dipole_e_Å": 0.28, "other_bonds_since_the_reactants": "O128–Zn145 formed"}, {"state": "the path's end", "is": "a minimum", "energy_eV": 1.37, "lengths_Å": {"C154–Ti134": 2.12, "Zn145–C154": 3.28, "Zn145–O122": 2.21}, "bonded_neighbours_Å": {"O122": "Ti115 2.00, Ti116 2.00, Ti135 2.04, Zn145 2.21", "Ti134": "O130 1.91, O125 1.95, O128 1.98, O140 2.04, O110 2.08, C154 2.12", "Zn145": "O140 1.82, O139 1.82, O122 2.21", "C154": "H159 1.10, H158 1.10, C153 1.52, Ti134 2.12"}, "bader_charges_e": {"O122": -1.28, "Ti134": 2.23, "Zn145": 1.28, "C154": -0.33}, "gap_eV": {"r²SCAN+rVV10": 1.3, "HSE06-D3(BJ)": 2.33}, "dipole_e_Å": 0.24}]}, "structures": {"about": "Positions in Å of the reacting groups and the atoms that hold them, with the vacuum along +z. The slab is periodic in its plane, so two bonded atoms may be printed a cell apart. The minima and saddles are r²SCAN+rVV10's.", "the path's start": "O110 5.76 1.99 16.43; Ti115 1.88 3.78 17.34; Ti116 5.65 3.86 17.31; O122 3.79 4.25 17.38; O125 5.68 -0.91 17.32; O128 3.83 0.51 18.13; O130 7.54 0.52 18.20; Ti134 5.70 1.01 17.90; Ti135 3.76 6.20 17.94; O139 2.20 2.73 18.84; O140 5.44 2.63 18.81; Zn145 3.80 3.11 19.90; C153 3.87 5.63 21.29; C154 3.94 4.12 21.55; H158 4.88 3.87 22.05; H159 3.14 3.81 22.22", "the saddle": "O110 5.76 2.07 16.52; Ti115 1.86 3.82 17.34; Ti116 5.69 3.83 17.34; O122 3.77 4.22 17.46; O125 5.68 -0.91 17.36; O128 3.77 0.58 18.09; O130 7.61 0.49 18.14; Ti134 5.76 0.86 18.14; Ti135 3.77 6.20 17.90; O139 2.02 2.76 18.92; O140 5.54 2.78 18.91; Zn145 3.78 2.49 19.32; C153 6.91 0.78 21.03; C154 5.67 0.42 20.24; H158 5.45 -0.65 20.26; H159 4.78 0.90 20.69", "the path's end": "O110 5.77 2.08 16.52; Ti115 1.83 3.82 17.31; Ti116 5.72 3.82 17.31; O122 3.77 4.19 17.53; O125 5.67 -0.90 17.36; O128 3.77 0.57 18.11; O130 7.61 0.50 18.12; Ti134 5.74 0.85 18.20; Ti135 3.77 6.20 17.90; O139 1.98 2.75 18.92; O140 5.57 2.75 18.92; Zn145 3.77 2.76 19.21; C153 6.99 0.72 21.03; C154 5.74 0.35 20.25; H158 5.56 -0.74 20.24; H159 4.85 0.80 20.71"}, "run_times": ["search for the lowest product with the learned potential PET-MAD and D3(BJ), 2 runs (159 atoms): 856 to 899 s each on 16 vCPUs (AMD EPYC, Intel Xeon).", "first guesses at the step's saddles with the learned potential PET-MAD and D3(BJ), 3 runs (159 atoms): 718 to 938 s each on 16 vCPUs (AMD EPYC, Intel Xeon).", "relaxations with a learned potential, and not DFT, 2 runs (159 atoms): 47 to 56 s each on one shared H100.", "checks of the proposed structures with the learned potential PET-MAD and D3(BJ), 4 runs (159 atoms): 31 to 208 s each on 8 vCPUs (AMD EPYC, Intel Xeon).", "r²SCAN+rVV10 relaxation in our DFT code, with the learned potential PET-MAD choosing the steps, 11 runs (144 to 159 atoms): 38 to 195 s each on 16 vCPUs (AMD EPYC, Intel Xeon).", "r²SCAN+rVV10 single point in our DFT code, with a search for lower electronic states, 15 runs (144 to 159 atoms): 80 to 384 s each on 16 vCPUs (AMD EPYC, AMD EPYC 9755, Intel Xeon).", "r²SCAN+rVV10 relaxation of a molecule in our DFT code, with the learned potential PET-MAD choosing the steps (15 atoms): 30 s on 8 vCPUs (AMD EPYC).", "r²SCAN+rVV10 single point of a molecule in our DFT code, with a search for lower electronic states (15 atoms): 37 s on 8 vCPUs (AMD EPYC).", "search for the step's paths with the learned potential PET-MAD and D3(BJ), 2 runs (159 atoms): 6,479 to 8,905 s each on 16 vCPUs (AMD EPYC).", "searches for saddles and their ends with a learned potential, and not DFT, 6 runs (159 atoms): 33 to 557 s each on one shared H100.", "turning groups about their bonds, with no energies, 2 runs: 2 to 3 s each on 4 vCPUs (AMD EPYC, Intel Xeon).", "r²SCAN+rVV10 search for saddles and their ends in our DFT code, with the learned potential PET-MAD choosing the steps, 2 runs (159 atoms): 7,182 to 18,047 s each on 16 vCPUs (Intel Xeon).", "rev-vdW-DF2 single point in our DFT code, with a search for lower electronic states, 3 runs (159 atoms): 56 to 88 s each on 16 vCPUs (AMD EPYC, Intel Xeon 6975P-C).", "RPBE single point in our DFT code, with a search for lower electronic states, 3 runs (159 atoms): 46 to 261 s each on 16 vCPUs (AMD EPYC, Intel Xeon, Intel Xeon 6975P-C).", "HSE06-D3(BJ) single point in our DFT code, with a search for lower electronic states, 3 runs (159 atoms): 24 s each on one H100.", "ωB97M-V single point in our DFT code, with a search for lower electronic states, 3 runs (159 atoms): 44 to 52 s each on one H100.", "r²SCAN+rVV10 force constants by finite differences in our DFT code, 5 runs (159 atoms): 1,156 to 2,021 s each on 16 vCPUs (AMD EPYC, AMD EPYC 9755, Intel Xeon).", "rev-vdW-DF2 single points on 2 structures in our DFT code, with a search for lower electronic states (159 atoms): 165 s on 16 vCPUs (AMD EPYC).", "RPBE single points on 2 structures in our DFT code, with a search for lower electronic states (159 atoms): 177 s on 16 vCPUs (AMD EPYC).", "HSE06-D3(BJ) single points on 2 structures in our DFT code, with a search for lower electronic states (159 atoms): 47 s on one H100.", "ωB97M-V single points on 2 structures in our DFT code, with a search for lower electronic states (159 atoms): 89 s on one H100."]}